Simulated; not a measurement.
{"formula": "HfTaMo2", "space_group": "P4/mmm", "property": "orbital make-up of the electronic states", "method": {"name": "r²SCAN, with Löwdin's projections of the states", "program": "our DFT code", "known_error": "In our tests on 61 crystals, our DFT code and VASP agreed within 0.05 eV on a centre and 1 point on a share nine times in ten, but another choice of orbitals often changes a share by 10 to 60% of itself, and typically moves a centre by 0.1 eV, or by 0.3 for an early metal's d and 0.7 for a metal's p."}, "notes": ["Our DFT code projects the states on free atoms' orbitals, made orthogonal by Löwdin's method, and our own script averages over energy, so counts and shares are approximate.", "A shell's centre is the mean energy of the middle 80% of its filled states, over all its element's atoms, and its marks are the means around their 10% and 90% points. Its count includes its share of the bonds, so a formally empty shell has one too.", "Energies are from the Fermi level, and states are counted down to −17 eV. A shell may have gaps between its marks, so its centre is a mean and needn't be a level. Weight in a distant band can pull a mark far out, and the centre too.", "Densities of states are of both spins, and are converged to about 5%, except beside narrow peaks and in dips. Those at the Fermi level are averaged over about 0.1 eV, so beside a steep edge they take in its tail.", "The rest of the states lies in shells that aren't named, such as most elements' outer s, or in no orbital, as between the atoms. Most metals' empty p shells aren't projected on, so their neighbours' counts and shares take in part of that weight.", "These states are calculated without spin–orbit coupling, which would split Hf 5d and Ta 5d."], "values": {"filled_shells": {"Hf 5d": {"electrons_per_atom": 3.0, "centre_eV": -1.68, "lower_mark_eV": -3.6, "upper_mark_eV": -0.3}, "Ta 5d": {"electrons_per_atom": 3.9, "centre_eV": -2.01, "lower_mark_eV": -3.8, "upper_mark_eV": -0.4}, "Mo 4d": {"electrons_per_atom": 5.3, "centre_eV": -1.74, "lower_mark_eV": -3.6, "upper_mark_eV": -0.3}}, "states_at_the_fermi_level_per_eV_per_atom": 1.23, "mean_states_per_eV_per_atom_in_ranges_from_the_fermi_level": {"−1.5 to 0 eV": 1.4, "−0.3 to 0 eV": 1.46, "0 to 0.3 eV": 0.92, "0 to 1.5 eV": 0.53}, "shares_at_the_fermi_level_percent": {"Mo 4d": 57, "Hf 5d": 17, "Ta 5d": 13, "the rest": 13}, "states_at_the_fermi_level_per_eV_per_atom_of_its_element": {"Hf 5d": 0.83, "Ta 5d": 0.66, "Mo 4d": 1.41}}, "structure": {"cell": {"a": 3.249, "c": 6.585}, "sites": [["Hf", "1a", 0, 0, 0], ["Ta", "1b", 0, 0, 0.5], ["Mo", "2h", 0.5, 0.5, 0.2622]], "relaxed_in": "r²SCAN", "starting_structure": "a calculated one from the Alexandria database"}, "ground_state": {"method": "r²SCAN", "program": "our DFT code", "energy_above_hull_meV_per_atom": 95, "magnetic_order": "none"}, "notes_on_the_results": {"notes": ["Within 1.5 eV of the Fermi level the density of states, per eV and atom and averaged over about 0.1 eV, is highest (1.79) at −0.45 eV. It stays above half of that from −2.08 to +0.18 eV, which reaches beyond those 1.5 eV. Within 1.5 eV of the Fermi level it is lowest (0.21) at the upper end of that range."]}, "run_times": {"this_property": ["Our DFT code, r²SCAN single point with density of states (4 atoms, 726 k-points, 4,000-point k-mesh for the density of states): 17 s on 4 vCPUs (AMD EPYC)."]}}